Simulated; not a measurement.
{"formula": "Pt3AuBe2", "space_group": "P4/mmm", "property": "Mössbauer parameters", "of": {"nucleus": "197Au"}, "method": {"name": "r²SCAN", "program": "dft", "known_error": "Those of linear gold(I) were 11 to 38% too small, and those of square-planar gold(III) up to 1.9 mm/s off, most of all where the measured one is near zero."}, "notes": ["Spin–orbit coupling is left out, which can move the gradients at and beside Pt and Au. In our tests it moved some heavy elements' by next to nothing, and Bi's in Bi₂Se₃ by over half."], "values": {"sites": {"Au": {"isomer_shift_mm_per_s": null, "quadrupole_splitting_mm_per_s": 0.38, "Vzz_1e21_V_per_m2": 3.55, "asymmetry": 0, "Vzz_axis": "along c"}}}, "structure": {"cell": {"a": 2.809, "c": 9.9}, "sites": [["Pt", "1a", 0, 0, 0], ["Pt", "2g", 0, 0, 0.2825], ["Au", "1d", 0.5, 0.5, 0.5], ["Be", "2h", 0.5, 0.5, 0.15]], "relaxed_in": "r²SCAN", "starting_structure": "a calculated one from the Alexandria database"}, "ground_state": {"method": "r²SCAN", "program": "dft", "energy_above_hull_meV_per_atom": 12, "magnetic_order": "none"}, "notes_on_the_results": {"notes": ["The parameters are for atoms at rest. Velocities are for the γ ray of 77.3 keV. The splitting has the sign of eQVzz, for the ground level's tabulated quadrupole moment Q of +547 mb (Stone, IAEA, INDC(NDS)-0833, 2021).", "At Au the isomer shift comes out as −0.54 mm/s.", "By Löwdin's projections in the DFT code, Au's d orbitals hold 9.71 electrons, and dxy + dx²−y² − (dxz + dyz)/2 − dz² is +0.03, with z along the axis of Vzz. These counts move charge from anions to cations, so they compare only between sites with like neighbours, and to about 0.03 electron. A positive imbalance makes Vzz more positive, but uneven p orbitals, which aren't counted, often outweigh it.", "The isomer shift is against a source in Pt, from the density at the nucleus by a straight line that is fitted to the measured shifts of 12 sites. It misses those by nearly a fifth of their range, so the shift isn't given as a value."]}, "run_times": {"this_property": ["r²SCAN single point with electric field gradients (6 atoms, 5,120 k-points): 68 s on 4 vCPUs (Intel Xeon).", "r²SCAN single point with electric field gradients on a coarser k-mesh as a check (6 atoms, 2,312 k-points): 59 s on 4 vCPUs (Intel Xeon).", "r²SCAN single point (6 atoms, 1,176 k-points): 15 s on 4 vCPUs (Intel Xeon).", "Together these used 9.5 vCPU-minutes."]}}